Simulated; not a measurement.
{"formula": "MnAl2Sb2(PO4)6", "space_group": "R-3", "property": "Bader charges", "method": {"name": "r²SCAN+U (U = 1.7 eV on Mn), with Bader's analysis of the density", "program": "our DFT code", "known_error": "In our tests on over 100 crystals, our DFT code's and VASP's mean charges of an element differed by 0.01 e in the median, and by about 0.3 e at most, in perchlorates, where our DFT code's match a calculation with all the electrons."}, "notes": ["Sites are numbered by element in the order of the structure's list, and are given only where an element's atoms differ by 0.05 e or more.", "A Bader charge is not an oxidation state: in a salt it's usually smaller, and in an alloy it also counts how the atoms share the space.", "Our own script averages the atoms' charges, and gives any maximum of the density on a bond between two like atoms of a non-metal or metalloid to those atoms.", "The values leave out spin–orbit coupling.", "The remaining notes are on the crystal's structure and ground state.", "In our tests on oxides of divalent Mn or Ni, the gap in r²SCAN with a U was mostly too narrow, by up to 1.8 eV.", "r²SCAN+U can choose the wrong magnetic order, or give one to a crystal that really has none."], "caution": "The crystal's structure or ground state is in some doubt; see the notes after the results.", "structure": {"cell": {"a": 8.32, "c": 21.22}, "sites": [["Mn", "3a", 0, 0, 0], ["Al", "6c", 0, 0, 0.1442], ["Sb", "6c", 0, 0, 0.3579], ["P", "18f", 0.0104, 0.2923, 0.7517], ["O", "18f", 0.0067, 0.1901, 0.8098], ["O", "18f", -0.0145, 0.8187, 0.9157], ["O", "18f", 0.069, 0.2222, 0.6926], ["O", "18f", 0.0734, 0.2174, 0.4106]], "relaxed_in": "r²SCAN+U (U = 1.7 eV on Mn)", "starting_structure": "a calculated one from the Materials Project"}, "values": {"mean_charges_e": {"Mn": 1.64, "Al": 2.63, "Sb": 3.29, "P": 3.92, "O": -1.54}, "charges_of_unlike_sites_e": {"O1": -1.61, "O2": -1.59, "O3": -1.49, "O4": -1.47}, "mean_basin_volumes_Å3": {"Mn": 12.2, "Al": 3.1, "Sb": 8.4, "P": 2.7, "O": 15.3}}, "ground_state": {"method": "r²SCAN+U", "program": "our DFT code", "energy_above_hull_meV_per_atom": 0, "magnetic_order": "ferromagnetic", "kind_of_order_is_decided_in_this_method": false}, "notes_on_the_results": {"notes": ["The remaining notes are on the crystal's structure and ground state.", "The magnetic order is undecided, since the lowest states are too close to rank with confidence. The spins lie 8.3 Å or more apart and hardly couple, so they would be paramagnetic at all but the lowest temperatures."]}, "run_times": {"this_property": ["Our DFT code, r²SCAN+U single point with Bader charges (35 atoms, 128 k-points, spin-polarised): 50 s on 16 vCPUs (AMD EPYC)."]}}